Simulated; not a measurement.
{"formula": "HfZrGe", "space_group": "P-62m", "property": "Bader charges", "method": {"name": "r²SCAN, with Bader's analysis of the density", "program": "our DFT code", "known_error": "In our tests on over 100 crystals, our DFT code's and VASP's mean charges of an element differed by 0.01 e in the median, and by about 0.3 e at most, in perchlorates, where our DFT code's match a calculation with all the electrons."}, "notes": ["Sites are numbered by element in the order of the structure's list, and are given only where an element's atoms differ by 0.05 e or more.", "A Bader charge is not an oxidation state: in a salt it's usually smaller, and in an alloy it also counts how the atoms share the space.", "Our own script averages the atoms' charges, and gives any maximum of the density on a bond between two like atoms of a non-metal or metalloid to those atoms.", "Electrons between the atoms, as in an electride, count as an atom's unless the density has a maximum there.", "The values leave out spin–orbit coupling."], "values": {"mean_charges_e": {"Hf": 0.86, "Zr": 1.1, "Ge": -1.96}, "charges_of_unlike_sites_e": {"Ge1": -2.13, "Ge2": -1.88}, "mean_basin_volumes_Å3": {"Hf": 17.8, "Zr": 17.2, "Ge": 24.5}}, "structure": {"cell": {"a": 7.373, "c": 3.792}, "sites": [["Hf", "3f", 0.2551, 0, 0], ["Zr", "3g", 0.5948, 0, 0.5], ["Ge", "1b", 0, 0, 0.5], ["Ge", "2c", "1/3", "2/3", 0]], "relaxed_in": "r²SCAN", "starting_structure": "a calculated one from the Alexandria database"}, "ground_state": {"method": "r²SCAN", "program": "our DFT code", "energy_above_hull_meV_per_atom": 0, "magnetic_order": "none"}, "run_times": {"this_property": ["Our DFT code, r²SCAN single point with Bader charges (9 atoms, 637 k-points): 49 s on 4 vCPUs (AMD EPYC)."]}}